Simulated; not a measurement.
{"formula": "Ba3Mg20In14", "space_group": "Pm-3m", "property": "electric field gradients and quadrupole couplings", "method": {"name": "r²SCAN", "program": "dft", "known_error": "In our tests on 74 crystals, 83 quadrupole couplings of various elements lay typically 10% from the measured ones, and within 25% four times in five, though small ones can be far off."}, "notes": ["The gradients are for atoms at rest. Vzz is the tensor's principal value of largest size. A coupling is the size of eQVzz/h, for the isotope's tabulated quadrupole moment Q (Stone, IAEA, INDC(NDS)-0833, 2021). A site's number counts its element's sites in the structure's order.", "Spin–orbit coupling is left out, which can move the gradients at and beside In. In our tests it moved some heavy elements' by next to nothing, and Bi's in Bi₂Se₃ by over half."], "caution": "Some of these results are doubtful; see the notes after them.", "values": {"sites": {"Ba": {"Vzz_1e21_V_per_m2": 3.01, "asymmetry": 0.0, "isotope": "137Ba", "quadrupole_coupling_size_MHz": 17.2, "highest_NQR_line_MHz": 8.6}, "Mg1": {"Vzz_1e21_V_per_m2": -0.06, "asymmetry": 0.0, "isotope": "25Mg", "quadrupole_coupling_size_MHz": 0.282, "highest_NQR_line_MHz": 0.085}, "Mg2": {"Vzz_1e21_V_per_m2": 0.51, "asymmetry": 0.9, "isotope": "25Mg", "quadrupole_coupling_size_MHz": 2.47, "highest_NQR_line_MHz": 0.663}, "In1": {"Vzz_1e21_V_per_m2": 0.0}, "In2": {"Vzz_1e21_V_per_m2": 0.0}, "In3": {"Vzz_1e21_V_per_m2": 1.71, "asymmetry": 0.02, "Vzz_axis": "along ⟨110⟩", "isotope": "115In", "quadrupole_coupling_size_MHz": 31.8, "highest_NQR_line_MHz": 5.31}}}, "structure": {"cell": {"a": 9.762}, "sites": [["Ba", "3c", 0, 0.5, 0.5], ["Mg", "8g", 0.3244, 0.3244, 0.3244], ["Mg", "12i", 0, 0.2327, 0.2327], ["In", "1a", 0, 0, 0], ["In", "1b", 0.5, 0.5, 0.5], ["In", "12j", 0.5, 0.1512, 0.1512]], "relaxed_in": "r²SCAN", "starting_structure": "a guess, made by putting other elements into another crystal's structure, and relaxing or resizing it with learned potentials"}, "ground_state": {"method": "r²SCAN", "program": "dft", "energy_above_hull_meV_per_atom": 0, "magnetic_order": "none"}, "notes_on_the_results": {"notes": ["At In3, a coarser mesh of k-points changes the gradient by 16%.", "By Löwdin's projections, In3's p orbital along the axis of Vzz holds 0.88 electrons, and the two across it 1.10 each on average. These counts move charge from anions to cations, so they compare only between sites with like neighbours, and to about 0.03 electron. In our tests such counts followed large changes of a gradient, but not always those of about 10%.", "At Ba, Mg1 and Mg2, a coarser mesh of k-points may change the gradient by up to a quarter, or by 0.04 × 10²¹ V/m² where it is small.", "Where the asymmetry is near 1, Vzz's sign and axis say little."]}, "run_times": {"this_property": ["r²SCAN single point with electric field gradients, 2 runs (37 atoms): 16 s (108 k-points) and 19 s (54 k-points) on 16 vCPUs.", "r²SCAN single point (37 atoms, 5×5×5 k-mesh): 38 s on 16 vCPUs (Intel Xeon).", "Together these used 19 vCPU-minutes."]}}